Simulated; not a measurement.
{"formula": "Li2NiTiO4", "space_group": "P2/m", "property": "effective masses", "method": {"name": "r²SCAN+U without spin–orbit coupling or phonons, as the bare bands' conductivity masses, averaged over each edge's carriers at 300 K", "program": "The DFT code and BoltzTraP2 26.3.1", "known_error": "We have no test on magnets, whose masses depend strongly on the functional and the U."}, "notes": ["A carrier's mass is the harmonic mean over directions.", "The distance to the next band is the least at one k-point, among the states within 0.1 eV of the edge.", "The moments are held in their order, which a real crystal may have lost at 300 K. Another order, even of nearly the same energy, can halve or double a heavy mass.", "Values are capped at 50 mₑ. A heavier mass is only rough, and the interpolation's noise can make it far too light.", "These masses can depend strongly on the U, and with the same U two codes differed by a quarter in one of our tests. Real carriers in such a crystal may hop as small polarons, which are left out.", "The remaining notes are on the crystal's structure and ground state.", "In our tests on oxides of divalent Mn or Ni, the gap in r²SCAN with a U was mostly too narrow, by up to 1.8 eV.", "r²SCAN+U can choose the wrong magnetic order, or give one to a crystal that really has none."], "values": {"electron_mass_mₑ": 1.9, "electron_masses_by_direction_mₑ": {"along b": 0.79, "along [101]": 3.2, "along [10−1]": "over 50"}, "electron_density_of_states_mass_mₑ": 5.8, "effective_density_of_conduction_states_at_300_K_per_cm3": 3.5e+20, "distance_to_the_next_conduction_band_of_its_spin_eV": 0.0, "hole_mass_mₑ": 2.8, "hole_masses_by_direction_mₑ": {"along b": 0.97, "at 5° from a": 24, "at 5° from the normal to the ab plane": "over 50"}, "hole_density_of_states_mass_mₑ": 6.8, "effective_density_of_valence_states_at_300_K_per_cm3": 4.5e+20, "distance_to_the_next_valence_band_of_its_spin_eV": 0.15}, "structure": {"cell": {"a": 5.062, "b": 2.952, "c": 5.077, "beta": 108.88}, "sites": [["Li", "1a", 0, 0, 0], ["Li", "1e", 0.5, 0.5, 0], ["Ni", "1f", 0, 0.5, 0.5], ["Ti", "1g", 0.5, 0, 0.5], ["O", "2m", 0.2582, 0, 0.7282], ["O", "2n", 0.2739, 0.5, 0.2698]], "relaxed_in": "r²SCAN+U (U = 2.4 eV on Ni and 1.4 eV on Ti)", "starting_structure": "a calculated one from the Materials Project"}, "ground_state": {"method": "r²SCAN+U", "program": "dft", "energy_above_hull_meV_per_atom": 38, "magnetic_order": "antiferromagnetic"}, "notes_on_the_results": {"notes": ["Electrons: 0.79 mₑ along b, 3.20 along [101] and 310 along [10−1], with a harmonic mean of 1.90. Their density-of-states mass, with all bands and valleys, is 5.85 mₑ. At the edge's own wavevector, the next band of its spin lies 0.13 eV higher. Among the states within 0.1 eV of the edge, that vertical distance falls to zero.", "Holes: 0.97 mₑ along b, 24.0 at 5° from a and 400 at 5° from the normal to the ab plane, with a harmonic mean of 2.80. Their density-of-states mass, with all bands and valleys, is 6.82 mₑ. At the edge's own wavevector, the next band of its spin lies 0.45 eV lower. Among the states within 0.1 eV of the edge, that vertical distance falls to about 0.15 eV.", "The magnetic cell is twice as large as the crystal's primitive cell. That folds the bands, so the next band can be the same one, brought from another wavevector."]}, "run_times": {"this_property": ["r²SCAN+U single point with band energies, 5 runs (16 atoms, 280 k-points, spin-polarised): from 15 s (bands at 257 k-points) to 27 s (bands at 320 k-points) on 16 vCPUs, summing to 1.7 min.", "BoltzTraP2, band interpolation and Boltzmann transport (16 atoms, 8 bands, 609 irreducible k-points): 9 s on 4 vCPUs (AMD EPYC).", "Together these used 27 vCPU-minutes."]}}